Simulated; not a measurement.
{"formula": "CsTbS2", "space_group": "R-3m", "property": "refractive index and optical absorption", "method": {"name": "r²SCAN+rVV10 by independent particles, moved to HSE06's gap, without excitons, local fields, phonons or spin–orbit coupling", "program": "our DFT code"}, "notes": ["The 4f electrons of Tb are held in the core, so every transition from or to them is missing, and the real crystal can absorb light below these onsets.", "The onsets share the error of HSE06's gap. In our tests on six semiconductors with 4f electrons in the core, HSE06's gap was narrower than the measured one, mostly an edge of absorption, by 0.35 eV on average and by up to 0.6.", "Coordinates of k are in the reciprocal axes of the conventional cell.", "The remaining notes are on the crystal's structure and ground state.", "Tb is calculated as trivalent, with its 4f electrons held in the core, so their moment and levels are left out. Its PAW file is pslibrary's, regenerated with an added f projector that was set by agreement with VASP.", "The gap in r²SCAN+rVV10 is usually too narrow, but the 4f levels that are left out, above all Pr's and Tb's, can really lie inside a wide gap, and make the real one narrower still."], "values": {"refractive_index_at_long_wavelengths": 2.18, "electronic_permittivity": 4.73, "refractive_index_at_589_nm": 2.28, "refractive_index_at_589_nm_by_polarisation": {"across c": 2.3, "along c": 2.23}, "birefringence_at_long_wavelengths": 0.058, "birefringence_at_589_nm": 0.073, "abbe_number": 15, "onset_of_direct_absorption_at_1_per_μm_eV": 3.59, "onset_above_band_gap_eV": 0.6, "onset_of_direct_absorption_at_10_per_μm_eV": 3.74, "direct_absorption_at_589_nm_per_μm": 0, "efficiency_of_an_ideal_solar_cell_0.5_μm_thick_by_direct_absorption_percent": 0.7}, "structure": {"cell": {"a": 4.073, "c": 24.077}, "sites": [["Cs", "3a", 0, 0, 0], ["Tb", "3b", 0, 0, 0.5], ["S", "6c", 0, 0, 0.2279]], "relaxed_in": "r²SCAN+rVV10", "starting_structure": "a calculated one from the Materials Project"}, "ground_state": {"method": "r²SCAN+rVV10", "program": "our DFT code", "energy_above_hull_meV_per_atom": 0, "magnetic_order_without_4f_moments": "none"}, "notes_on_the_results": {"notes": ["Every transition is moved up by 0.65 eV, which makes the least direct gap 3.59 eV, as in HSE06. The band gap in HSE06 is 2.99 eV, and without phonons nothing is absorbed between the two.", "The transition across r²SCAN+rVV10's least direct gap, at the zone-boundary point k = (0, 0.5, 1), is allowed: its Kane energy 2|p|²/m is 1.25 eV, as a mean over polarisations (0.53 across c and 2.7 along c). Another strong transition lies only 0.07 eV higher, and isn't counted.", "The polarisations' onsets lie close together: their spread, from where one reaches 1 per μm to where all do, is 0.03 eV.", "Up to 11 eV, the mean ε₂, smoothed, has peaks of 5.0 at 4.6 eV and 8.7 at 7.8 eV.", "Sunlight (AM1.5G) offers 1.9 mA/cm² above the band gap of 2.99 eV, of which a film 500 nm thick on a mirror, with no reflection at its front, absorbs 0.3 by direct transitions. With only the radiative loss of a perfect absorber with that gap, a film's efficiency would be 0.7%. With so indirect a gap a real film also absorbs with a phonon's help, as silicon does, and could be far more efficient."], "on_the_method": {"known_error": "We have no test with 4f electrons held in the core, and in our tests on 54 other crystals with direct gaps over 1.2 eV, it missed the refractive index measured below the gap by 3% on average."}}, "run_times": {"this_property": ["Our DFT code, HSE06 single point with band energies (4 atoms, 100 k-points, bands at 1 k-point): 21 s on 16 vCPUs (AMD EPYC).", "Our DFT code, r²SCAN+rVV10 single point with independent-particle optics, 2 runs (4 atoms, 196 k-points): 11 s (1 k-point for the optics, 15 empty bands) and 53 s (27 empty bands) on 4 vCPUs (AMD EPYC).", "Together these used 9.9 vCPU-minutes."]}}